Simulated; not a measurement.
{"formula": "ScRh3", "space_group": "Pm-3m", "property": "magnetic order and moments", "units": {"net spin moment": "μB per formula unit"}, "notes": ["The measured volume is a single paper's, mostly at room temperature, and other papers' can differ from it by 1 or 2%.", "A ground state's magnetic order is among collinear orders.", "A ground state's net spin moment is of the spins alone.", "A hybrid's magnetic order is among a few collinear orders from r²SCAN's search.", "The starting structure is a measured one from the Crystallography Open Database, with 4 atoms in the primitive cell.", "Each ground state has the lowest of a few collinear magnetic orders, which needn't be the real crystal's.", "A method without structure_from relaxed the crystal itself. Its time sums all of its runs on this crystal, with any search of magnetic orders. A method with structure_from starts from that ground state, whose runs its time leaves out, and so does one with relaxed_again_from, which then relaxes the crystal by its own method. Runs on elements and free atoms, which many crystals share, are mostly left out too. Machines differ, so like runs' times can differ severalfold. K-points are counted before symmetry."], "calculated": {"the local density approximation": [{"method": "LDA", "program": "our DFT code", "values": {"magnetic order": "none", "net spin moment": 0.0}, "volume_above_measured_percent": -4.7, "vCPU_hours": 0.27, "longest_run": "Our DFT code, LDA single point (8 atoms, 432 k-points, spin-polarised, light settings): 26 s on 4 vCPUs (Intel Xeon)"}], "GGAs": [{"method": "AM05", "program": "VASP 6.6.1", "values": {"magnetic order": "none", "net spin moment": 0.0}, "volume_above_measured_percent": -2.6}, {"method": "BLYP", "program": "our DFT code", "values": {"magnetic order": "none", "net spin moment": 0.0}, "volume_above_measured_percent": 7.0, "vCPU_hours": 0.25, "longest_run": "Our DFT code, BLYP single point (8 atoms, 7×7×7 k-mesh, spin-polarised, light settings): 28 s on 4 vCPUs (Intel Xeon)"}, {"method": "PBE", "program": "VASP 6.6.1", "values": {"magnetic order": "none", "net spin moment": 0.0}, "volume_above_measured_percent": 2.0}, {"method": "PBE", "program": "our DFT code", "values": {"magnetic order": "none", "net spin moment": 0.0}, "volume_above_measured_percent": 2.0, "vCPU_hours": 0.17, "longest_run": "Our DFT code, PBE single point with band energies (4 atoms, 686 k-points, bands at 140 k-points): 22 s on 4 vCPUs (Intel Xeon)"}, {"method": "PBEsol", "program": "our DFT code", "values": {"magnetic order": "none", "net spin moment": 0.0}, "volume_above_measured_percent": -2.2, "vCPU_hours": 0.27, "longest_run": "Our DFT code, PBEsol single point (8 atoms, 432 k-points, spin-polarised, light settings): 33 s on 4 vCPUs (Intel Xeon)"}, {"method": "PBEsol", "program": "VASP 6.6.1", "values": {"magnetic order": "none", "net spin moment": 0.0}, "volume_above_measured_percent": -2.2}, {"method": "revPBE", "program": "our DFT code", "values": {"magnetic order": "none", "net spin moment": 0.0}, "volume_above_measured_percent": 3.7, "vCPU_hours": 0.25, "longest_run": "Our DFT code, revPBE single point (8 atoms, 432 k-points, spin-polarised, light settings): 27 s on 4 vCPUs (Intel Xeon)"}, {"method": "RPBE", "program": "our DFT code", "values": {"magnetic order": "none", "net spin moment": 0.0}, "volume_above_measured_percent": 4.3, "vCPU_hours": 0.25, "longest_run": "Our DFT code, RPBE single point (8 atoms, 432 k-points, spin-polarised, light settings): 41 s on 4 vCPUs (Intel Xeon)"}], "GGAs with dispersion forces": [{"method": "BEEF-vdW", "program": "VASP 6.6.1", "values": {"magnetic order": "none", "net spin moment": 0.0}, "volume_above_measured_percent": 3.5}, {"method": "optB86b-vdW", "program": "VASP 6.6.1", "values": {"magnetic order": "none", "net spin moment": 0.0}, "volume_above_measured_percent": -0.3}, {"method": "optB88-vdW", "program": "VASP 6.6.1", "values": {"magnetic order": "none", "net spin moment": 0.0}, "volume_above_measured_percent": 1.6}, {"method": "PBE+D3", "program": "our DFT code", "values": {"magnetic order": "none", "net spin moment": 0.0}, "volume_above_measured_percent": -1.5, "vCPU_hours": 0.25, "longest_run": "Our DFT code, PBE+D3 single point (8 atoms, 432 k-points, spin-polarised, light settings): 24 s on 4 vCPUs (Intel Xeon)"}, {"method": "rev-vdW-DF2", "program": "VASP 6.6.1", "values": {"magnetic order": "none", "net spin moment": 0.0}, "volume_above_measured_percent": -0.1}, {"method": "revPBE+D3", "program": "our DFT code", "values": {"magnetic order": "none", "net spin moment": 0.0}, "volume_above_measured_percent": -3.1, "vCPU_hours": 0.27, "longest_run": "Our DFT code, revPBE+D3 single point (8 atoms, 432 k-points, spin-polarised, light settings): 23 s on 4 vCPUs (Intel Xeon)"}, {"method": "rVV10", "program": "VASP 6.6.1", "values": {"magnetic order": "none", "net spin moment": 0.0}, "volume_above_measured_percent": 4.4}, {"method": "vdW-DF-cx", "program": "VASP 6.6.1", "values": {"magnetic order": "none", "net spin moment": 0.0}, "volume_above_measured_percent": -1.7}, {"method": "vdW-DF2", "program": "VASP 6.6.1", "values": {"magnetic order": "none", "net spin moment": 0.0}, "volume_above_measured_percent": 10.3}, {"method": "vdW-DF3-opt2", "program": "VASP 6.6.1", "values": {"magnetic order": "none", "net spin moment": 0.0}, "volume_above_measured_percent": -0.4}], "meta-GGAs": [{"method": "LAK", "program": "VASP 6.6.1", "values": {"magnetic order": "none", "net spin moment": 0.0}, "volume_above_measured_percent": 4.9}, {"method": "MS2", "program": "VASP 6.6.1", "values": {"magnetic order": "none", "net spin moment": 0.0}, "volume_above_measured_percent": -1.1}, {"method": "revTPSS", "program": "VASP 6.6.1", "values": {"magnetic order": "none", "net spin moment": 0.0}, "volume_above_measured_percent": -1.7}, {"method": "r²SCAN", "program": "our DFT code", "values": {"magnetic order": "none", "net spin moment": 0.0}, "volume_above_measured_percent": -0.3, "vCPU_hours": 0.34, "longest_run": "Our DFT code, r²SCAN single point (8 atoms, 432 k-points, spin-polarised, light settings): 58 s on 4 vCPUs (Intel Xeon)"}, {"method": "r²SCAN", "program": "VASP 6.6.1", "values": {"magnetic order": "none", "net spin moment": 0.0}, "volume_above_measured_percent": -0.2}, {"method": "r²SCAN", "program": "ABINIT 10.8.3", "values": {"magnetic order": "none", "net spin moment": 0.0}, "volume_above_measured_percent": 0.0}, {"method": "r²SCAN+D3", "program": "our DFT code", "values": {"magnetic order": "none", "net spin moment": 0.0}, "volume_above_measured_percent": -1.8, "vCPU_hours": 0.35, "longest_run": "Our DFT code, r²SCAN+D3 single point (8 atoms, 432 k-points, spin-polarised, light settings): 56 s on 4 vCPUs (Intel Xeon)"}, {"method": "r²SCAN+D4", "program": "our DFT code", "values": {"magnetic order": "none", "net spin moment": 0.0}, "volume_above_measured_percent": -1.3, "vCPU_hours": 0.34, "longest_run": "Our DFT code, r²SCAN+D4 single point (8 atoms, 432 k-points, spin-polarised, light settings): 55 s on 4 vCPUs (Intel Xeon)"}, {"method": "r²SCAN+rVV10", "program": "our DFT code", "values": {"magnetic order": "none", "net spin moment": 0.0}, "volume_above_measured_percent": -1.3, "vCPU_hours": 0.38, "longest_run": "Our DFT code, r²SCAN+rVV10 single point (8 atoms, 432 k-points, spin-polarised, light settings): 60 s on 4 vCPUs (Intel Xeon)"}, {"method": "SCAN", "program": "VASP 6.6.1", "values": {"magnetic order": "none", "net spin moment": 0.0}, "volume_above_measured_percent": -1.4}], "hybrid functionals": [{"method": "B3LYP", "program": "our DFT code", "values": {"magnetic order": "none", "net spin moment": 0.0}, "volume_above_measured_percent": 3.1, "vCPU_hours": 2.2, "longest_run": "Our DFT code, B3LYP relaxation (4 atoms, 500 k-points, 5 steps): 4.9 min on 16 vCPUs (Intel Xeon)"}, {"method": "HSE06", "program": "our DFT code", "values": {"magnetic order": "none", "net spin moment": 0.0}, "volume_above_measured_percent": -1.3, "vCPU_hours": 1.2, "longest_run": "Our DFT code, HSE06 relaxation (4 atoms, 500 k-points, 4 steps): 1.9 min on 16 vCPUs (Intel Xeon)"}, {"method": "HSE06", "program": "VASP 6.6.1", "qualified_as": {"magnetic order": "with moments that are too faint to trust"}, "values": {"magnetic order": "ferromagnetic", "net spin moment": 0.17}, "volume_above_measured_percent": -1.1}, {"method": "HSE06+D3", "program": "our DFT code", "values": {"magnetic order": "none", "net spin moment": 0.0}, "volume_above_measured_percent": -5.5, "vCPU_hours": 1.1, "longest_run": "Our DFT code, HSE06+D3 relaxation (4 atoms, 500 k-points, 5 steps): 83 s on 16 vCPUs (AMD EPYC)"}, {"method": "HSEsol", "program": "our DFT code", "values": {"magnetic order": "none", "net spin moment": 0.0}, "volume_above_measured_percent": -3.9, "vCPU_hours": 0.93, "longest_run": "Our DFT code, r²SCAN single point (8 atoms, 432 k-points, spin-polarised, light settings): 58 s on 4 vCPUs (Intel Xeon)"}, {"method": "PBE0", "program": "our DFT code", "values": {"magnetic order": "none", "net spin moment": 0.0}, "volume_above_measured_percent": -1.2, "vCPU_hours": 2.9, "longest_run": "Our DFT code, PBE0 single point (4 atoms, 500 k-points, spin-polarised): 5.0 min on 16 vCPUs (Intel Xeon)"}, {"method": "r²SCAN0", "program": "our DFT code", "values": {"magnetic order": "none", "net spin moment": 0.0}, "volume_above_measured_percent": -2.5, "vCPU_hours": 1.5, "longest_run": "Our DFT code, r²SCAN0 single point (4 atoms, 500 k-points): 99 s on 16 vCPUs (Intel Xeon)"}, {"method": "r²SCANh", "program": "our DFT code", "values": {"magnetic order": "none", "net spin moment": 0.0}, "volume_above_measured_percent": -1.3, "vCPU_hours": 1.6, "longest_run": "Our DFT code, r²SCANh single point (4 atoms, 500 k-points, spin-polarised): 2.0 min on 16 vCPUs (Intel Xeon)"}]}, "without_a_value": [{"methods": ["r²SCAN-L in VASP"], "why": "Our set-up doesn't run it."}, {"methods": ["OFR2 in VASP"], "why": "Our set-up doesn't run it."}]}